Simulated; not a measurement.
{"formula": "Fe3Sn", "space_group": "P6_3/mmc", "property": "phonon-limited electrical resistivity", "method": {"name": "Harmonic phonons and their coupling to each spin's electrons by linear response in PBEsol, without spin–orbit coupling, and then the Boltzmann equation with the spins held in the ground state's order, whose result our own script scales to the converged plasma energies", "program": "dft", "known_error": "It leaves out magnons and disorder of the spins, and in our tests it gave 0.24 to 0.79 times the measured resistivities of seven magnets that are ordered at 300 K, and Fe's current a polarisation of 21%, against 77% measured in a film (arXiv:2412.20531)."}, "notes": ["The mesh of phonons stands for a supercell 13 Å wide.", "The resistivity that is given without an axis is the inverse of the conductivity's mean over directions, any mean free path is a mean too, and each plasma energy a root mean square.", "The current is shared between the spins by Ziman's formula, as if only phonons scattered, and no collision flipped a spin.", "Magnons and disorder of the spins are left out. They add to the resistivity and mix the two spins' currents, the more so the nearer the ordering temperature is, which isn't calculated here.", "A magnet's phonons are interpolated plainly, with no correction from the mesh for the Fermi surface, which can put λ a fifth or more off.", "These numbers are for spins that are held in order, which can itself make directions differ. If the real crystal orders only below 300 K, or not at all, then at 300 K its current isn't polarised, and any disordered moments may scatter more than the phonons do.", "It's in PBEsol since the DFT code's linear response in r²SCAN doesn't take magnets.", "The remaining notes are on the crystal's structure and ground state.", "r²SCAN puts the magnetic metals Cr, Fe and Co too low in energy beside many of their compounds, so one that has been made can seem unstable, most of all where that element is among its competing phases. r²SCAN puts grey tin, the reference for Sn, about 0.1 eV per atom too far below white tin, the metal (against the real difference in Mehl et al., arXiv:2010.07168). So a metal's formation energy can be about 0.1 eV too high for each Sn atom, as our fit to measured intermetallics also finds, with a wide scatter. That changes its energy above the hull only where elemental Sn is a competing phase.", "r²SCAN can give a metal moments that are too large, or that the real one lacks, and can choose the wrong order."], "caution": "Some of these results are doubtful; see the notes after them.", "structure": {"cell": {"a": 5.484, "c": 4.351}, "sites": [["Fe", "6h", 0.8493, 0.6986, 0.25], ["Sn", "2c", "1/3", "2/3", 0.25]], "relaxed_in": "r²SCAN", "starting_structure": "a measured one from the Crystallography Open Database"}, "values": {"resistivity_300K_microohm_cm": 21, "resistivity_by_axis_300K_microohm_cm": {"a": 30, "c": 13}, "current_weighted_mean_free_path_300K_nm": 7.7, "currents_spin_polarisation_towards_the_majority_percent": 55, "largest_size_of_that_polarisation_along_any_direction_percent": 56, "carriers_by_spin": {"majority": {"plasma_energy_eV": 3.4, "states_at_fermi_level_per_eV_per_atom": 0.36, "electron_phonon_coupling_lambda": 0.24, "transport_electron_phonon_coupling": 0.29}, "minority": {"plasma_energy_eV": 2.1, "states_at_fermi_level_per_eV_per_atom": 0.33, "electron_phonon_coupling_lambda": 0.38, "transport_electron_phonon_coupling": 0.39}}}, "ground_state": {"method": "r²SCAN", "program": "dft", "energy_above_hull_meV_per_atom": 64, "magnetic_order": "ferromagnetic"}, "notes_on_the_results": {"notes": ["The values aren't for the structure given, but for the one to which it relaxes again in PBEsol, where its volume is 6.9% smaller. The moments within its atoms' spheres are 20% below the ground state's, and its net moment is 6.56 μB per formula unit, against the ground state's 7.98.", "Any mean free path isn't scaled to the converged plasma energies, and its convergence wasn't checked. With an eighth of the points on the mesh for the Fermi surface, the resistivity differs by up to 2%. For any spin that carries much of the current, the full mesh's density of states is within 3% of the converged one. The phonons' own mesh wasn't refined. The phonons were calculated directly at none of the wavevectors that would double the primitive cell, so an instability there could be missed."]}, "run_times": {"this_property": ["PBEsol single point, 2 runs (8 atoms, spin-polarised): 7 s (150 k-points) and 27 s (972 k-points) on 4 vCPUs.", "PBEsol relaxation (8 atoms, 441 k-points, spin-polarised, 6 steps): 29 s on 4 vCPUs (Intel Xeon).", "PBEsol DFPT electron–phonon coupling with its ground state and Boltzmann resistivity (8 atoms, 9×9×9 k-mesh, 3×3×3 q-mesh, 20×20×20 fine k- and q-mesh, spin-polarised): 21 min on 60 vCPUs (AMD EPYC).", "Together these used 21 vCPU-hours."]}}